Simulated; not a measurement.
{"formula": "BaAu", "space_group": "Cmcm", "property": "orbital make-up of the electronic states", "method": {"name": "r²SCAN, with Löwdin's projections of the states", "program": "our DFT code", "known_error": "In our tests on 61 crystals, our DFT code and VASP agreed within 0.05 eV on a centre and 1 point on a share nine times in ten, but another choice of orbitals often changes a share by 10 to 60% of itself, and typically moves a centre by 0.1 eV, or by 0.3 for an early metal's d and 0.7 for a metal's p."}, "notes": ["Our DFT code projects the states on free atoms' orbitals, made orthogonal by Löwdin's method, and our own script averages over energy, so counts and shares are approximate.", "A shell's centre is the mean energy of the middle 80% of its filled states, over all its element's atoms, and its marks are the means around their 10% and 90% points. Its count includes its share of the bonds, so a formally empty shell has one too.", "Energies are from the Fermi level, and states are counted down to −12 eV, or −17 for Ba 5p. A shell may have gaps between its marks, so its centre is a mean and needn't be a level. Weight in a distant band can pull a mark far out, and the centre too.", "Densities of states are of both spins, and are converged to about 5%, except beside narrow peaks and in dips. Those at the Fermi level are averaged over about 0.1 eV, so beside a steep edge they take in its tail.", "The rest of the states lies in shells that aren't named, such as most elements' outer s, or in no orbital, as between the atoms. Most metals' empty p shells aren't projected on, so their neighbours' counts and shares take in part of that weight.", "The empty d shell of Ba is projected on for the shares, and not for the counts.", "The d shell of Ba is wide enough to take in part of the neighbours' states, so its weight at the Fermi level can be too high.", "These states are calculated without spin–orbit coupling, which would split Au 5d and Ba 5p."], "values": {"filled_shells": {"Ba 5p": {"electrons_per_atom": 6.0, "centre_eV": -14.3, "lower_mark_eV": -14.6, "upper_mark_eV": -14.1}, "Au 5d": {"electrons_per_atom": 9.8, "centre_eV": -4.61, "lower_mark_eV": -5.2, "upper_mark_eV": -4.0}}, "states_at_the_fermi_level_per_eV_per_atom": 0.74, "mean_states_per_eV_per_atom_in_ranges_from_the_fermi_level": {"−1.5 to 0 eV": 0.33, "−0.3 to 0 eV": 0.74, "0 to 0.3 eV": 0.75, "0 to 1.5 eV": 1.0}, "shares_at_the_fermi_level_percent": {"Ba 5d": 66, "Au 5d": 3, "the rest": 32}, "states_at_the_fermi_level_per_eV_per_atom_of_its_element": {"Ba 5d": 0.97, "Au 5d": 0.037}}, "structure": {"cell": {"a": 4.467, "b": 12.116, "c": 4.983}, "sites": [["Ba", "4c", 0, 0.1348, 0.25], ["Au", "4c", 0, 0.4204, 0.25]], "relaxed_in": "r²SCAN", "starting_structure": "a calculated one from the Alexandria database"}, "ground_state": {"method": "r²SCAN", "program": "our DFT code", "energy_above_hull_meV_per_atom": 0, "magnetic_order": "none"}, "repeats": [{"of": "the analysis of the shells", "report": ["Our own script projected VASP's r²SCAN states of our DFT code's structure on free atoms' orbitals, made orthogonal by Löwdin's method, so counts and shares are approximate.", "Filled states per atom, of the shells that this analysis covers, with their centre, and in brackets their mean energies around the 10% and the 90% mark: Ba 5p, 6.0 electrons at −14.30 eV (−14.56 to −14.10); Au 5d, 9.8 electrons at −4.64 eV (−5.20 to −4.04).", "Energies are from the Fermi level, and states are counted down to −12 eV, or −17 for Ba 5p. A shell may have gaps between its marks, and a little weight in a distant band can pull either one far out."]}, {"of": "the analysis of the Fermi level", "report": ["Our own script projected VASP's r²SCAN states of our DFT code's structure on free atoms' orbitals, made orthogonal by Löwdin's method, so counts and shares are approximate.", "States at the Fermi level, per eV and per atom of each element: Ba 5d 0.947 and Au 5d 0.036. So the states there are 65% Ba 5d, 2% Au 5d and 32% in other orbitals. The d shell of Ba is wide enough to take in part of its neighbours' states, so its share can be too high.", "All the states, of both spins, per eV and atom: 0.724 at the Fermi level. Below it they average 0.740 over 0.3 eV and 0.333 over 1.5 eV, and above it 0.742 and 1.003.", "Within 1.5 eV of the Fermi level, and averaged over about 0.1 eV, that density is highest (1.41) at +1.40 eV. It is lowest (0.014) at the lower end of that range."]}], "notes_on_the_results": {"notes": ["Within 1.5 eV of the Fermi level the density of states, per eV and atom and averaged over about 0.1 eV, is highest (1.41) at +1.40 eV. Within 1.5 eV of the Fermi level it is lowest (0.014) at the lower end of that range."]}, "run_times": {"this_property": ["Our DFT code, r²SCAN single point with density of states, 2 runs (4 atoms, 567 k-points, 3,328-point k-mesh for the density of states): 15 to 16 s each on 16 vCPUs (AMD EPYC).", "Of these, the runs added for the analysis of the shells (methods run: r²SCAN) used 4.0 vCPU-minutes.", "Of these, the runs added for the analysis of the Fermi level (methods run: r²SCAN) used 4.3 vCPU-minutes.", "A calculation may also rest on runs that weren't added for it."]}}